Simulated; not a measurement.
{"formula": "MgRh4Sn2", "space_group": "R-3m", "property": "plasma frequency and Fermi velocity", "method": {"name": "r²SCAN", "program": "The DFT code and BoltzTraP2 26.3.1", "known_error": "In our tests on 28 metals, its plasma frequencies missed the measured ones by 13% in the median and were mostly too high, most of all in the magnets Fe and FeSn, at 1.7 and 2.6 times the measured."}, "notes": ["BoltzTraP2 interpolated the bands from 208 irreducible k-points. The sums over the Fermi surface are at 300 K, without spin–orbit coupling. The plasma frequency is Drude's, unscreened. All electrons are taken to have one mean free path λ, which isn't calculated. Correlations that make electrons heavier are left out."], "values": {"plasma_frequency_eV": 5.19, "rms_fermi_velocity_1e5_m_per_s": 6.83, "resistivity_times_mean_free_path_1e-16_ohm_m2": 12.9, "lowest_plasma_frequency_eV": 4.9, "highest_plasma_frequency_eV": 5.33, "resistivity_times_mean_free_path_along_best_axis_1e-16_ohm_m2": 12.4, "resistivity_times_mean_free_path_along_worst_axis_1e-16_ohm_m2": 14.1}, "structure": {"cell": {"a": 4.351, "c": 21.406}, "sites": [["Mg", "3a", 0, 0, 0], ["Rh", "6c", 0, 0, 0.1248], ["Rh", "6c", 0, 0, 0.3749], ["Sn", "6c", 0, 0, 0.2467]], "relaxed_in": "r²SCAN", "starting_structure": "a calculated one from the Alexandria database"}, "ground_state": {"method": "r²SCAN", "program": "dft", "energy_above_hull_meV_per_atom": 78, "magnetic_order": "none"}, "notes_on_the_results": {"notes": ["The plasma frequency is 5.33 eV in the ab plane and 4.90 along c, with a root mean square of 5.19. On their own k-mesh, these sums have 0.37 states per eV and atom at the Fermi level.", "The resistivity times λ is 12.4 × 10⁻¹⁶ Ω m² in the ab plane and 14.1 along c, with a harmonic mean of 12.9."]}, "run_times": {"this_property": ["r²SCAN single point with band energies, 2 runs (7 atoms, 400 k-points): 17 s (bands at 88 k-points) and 20 s (bands at 208 k-points) on 4 vCPUs (AMD EPYC).", "r²SCAN single point with band energies (7 atoms, 400 k-points, bands at 320 k-points): 10 s on 16 vCPUs (Intel Xeon).", "BoltzTraP2, band interpolation and Boltzmann transport, 2 runs (7 atoms, 5 bands): 10 s (88 irreducible k-points) and 10 s (208 irreducible k-points) on 4 vCPUs (AMD EPYC).", "Together these used 6.5 vCPU-minutes."]}}